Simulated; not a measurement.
{"material": "amorphous C₆₃Si₃₇ at 2.143 g/cm³", "nominal_atomic_percent": {"C": 63.0, "Si": 37.0}, "how_its_cells_were_made": "Learned potentials (NEPs) cooled 6 melts of about 100 atoms (starting temperature 3500 to 4100 K) at 7.7 to 31 K/ps, at the stated density. Of several coolings of each, the amorphous one of lowest energy was annealed by the learned potential PET-MAD. The amorphous ones were 6 from NEP89. VASP, in r²SCAN+rVV10 without spin, then relaxed each glass's atoms at 0 K. Springs hindered gas molecules from forming while it was hot. The density is an input. So fast a quench leaves far more dangling bonds than a real film has, and the composition may really crystallise or unmix.", "cell": "Number 3 of 6. One cell's values scatter about the glass's.", "atoms_in_the_cell": {"C": 63, "Si": 37}, "structure": {"method": "A learned potential's quench, last relaxed in r²SCAN+rVV10 by our DFT code.", "cubic_cell_side_angstrom": 11.164, "positions_angstrom": {"C": [[0.61, 2.4, 1.29], [2.95, 2.82, 0.64], [0.29, 7.01, 10.77], [7.77, 3.01, 0.93], [8.74, 1.47, 4.37], [9.22, 1.04, 7.35], [9.36, 10.92, 7.94], [6.7, 2.78, 6.47], [8.84, 8.35, 7.92], [6.93, 10.84, 5.99], [4.51, 6.97, 4.74], [9.72, 2.5, 3.72], [4.47, 0.77, 0.87], [7.53, 6.93, 5.76], [7.21, 4.21, 6.89], [4.12, 7.87, 8.37], [8.51, 9.84, 7.65], [6.63, 2.3, 1.18], [4.98, 8.84, 1.2], [7.6, 7.95, 4.52], [0.34, 8.43, 10.79], [7.34, 9.81, 6.86], [2.79, 4.27, 0.5], [10.39, 3.34, 6.81], [2.63, 8.62, 0.44], [4.81, 5.74, 5.03], [2.7, 7.18, 0.35], [0.69, 0.55, 9.66], [2.16, 0.48, 1.28], [3.95, 6.52, 0.5], [10.3, 9.19, 10.36], [4.23, 2.19, 0.75], [1.18, 3.36, 4.2], [7.46, 8.09, 10.75], [3.99, 5.08, 0.57], [6.12, 9.55, 1.94], [1.21, 6.31, 7.36], [9.71, 7.76, 6.75], [1.54, 4.95, 0.32], [2.37, 3.69, 4.53], [5.23, 4.43, 0.89], [4.38, 8.26, 4.47], [1.92, 1.95, 1.03], [5.24, 7.37, 0.65], [1.51, 6.35, 0.1], [1.56, 5.14, 7.52], [10.12, 2.08, 7.63], [3.26, 8.72, 8.13], [1.4, 9.21, 0.07], [3.74, 9.46, 0.91], [0.36, 8.17, 3.99], [6.2, 7.55, 10.56], [5.37, 3.01, 0.9], [9.02, 6.43, 6.3], [9.17, 0.22, 4.21], [9.71, 10.21, 4.14], [6.18, 10.64, 4.85], [0.89, 9.32, 7.91], [2.19, 9.64, 8.23], [10.27, 7.42, 3.96], [10.26, 6.48, 10.2], [1.22, 8.28, 5.08], [3.47, 10.98, 0.96]], "Si": [[9.9, 10.02, 0.88], [1.12, 3.39, 7.49], [6.11, 4.57, 8.53], [11.1, 9.65, 2.92], [5.99, 0.46, 1.83], [1.57, 0.12, 3.12], [7.8, 8.92, 1.25], [4.84, 2.95, 7.14], [2.81, 1.62, 7.09], [2.88, 9.2, 4.97], [9.69, 4.76, 9.8], [2.51, 0.22, 9.01], [0.28, 2.06, 3.03], [9.25, 8.68, 5.07], [0.48, 7.88, 6.81], [7.56, 4.43, 10.75], [9.09, 7.93, 9.74], [8.63, 7.42, 2.93], [7.9, 5.22, 3.21], [5.26, 0.81, 4.02], [7.08, 8.0, 7.25], [6.09, 9.03, 3.95], [5.64, 6.99, 8.81], [10.83, 10.34, 8.9], [9.06, 4.73, 7.36], [4.0, 4.11, 5.13], [3.09, 0.36, 4.91], [7.84, 1.34, 6.11], [9.12, 3.53, 2.13], [6.68, 5.34, 5.38], [10.6, 3.63, 4.96], [9.8, 5.79, 4.7], [5.96, 2.89, 4.67], [11.09, 3.93, 0.59], [0.81, 10.99, 0.2], [0.05, 2.2, 9.12], [6.5, 5.79, 1.21]]}}, "density": {"method": "It's an input.", "g_per_cm3": 2.14}, "pressure": {"method": "The static pressure at that density, in r²SCAN+rVV10 by our DFT code.", "known_error": "It was within 1.5 GPa of VASP's in 19 films. It depends on the quench, and isn't a prediction of a deposited film's stress.", "gpa": -3.9}, "thermal_conductivity": {"method": "Calculated by the harmonic theory of Allen and Feldman, in r²SCAN+rVV10 without spin, by our plane-wave PAW DFT code. That relaxed the cell's atoms again at its volume, to 0.003 eV/Å, and found its force constants by perturbation theory, at 500 eV and the k-point (¼, ¼, ¼). They were interpolated to 4×4×4 wavevectors. The long-ranged forces of the Born charges are left out in this cell, where the filled and empty levels at that k-point, which may be a defect's, lie within 0.5 eV, and the levels there are smeared by 0.05 eV. A mode's diffusivity sums its couplings to the others by the heat flux, and we gave that sum's delta function a Gaussian's standard deviation of 1.7 meV, which is four spacings of the lower half of the modes. The modes have Bose–Einstein statistics, and the structure is frozen at every temperature. Anharmonicity, the long free paths of sound waves, any electrons' heat and a film's interfaces are left out.", "known_error": "It failed its check, and can read far too low. For 17 films of silicon nitride, silicon and carbon at room temperature, it gave a median 0.7 of the measured value, and 0.4 to 1.0 for eight in ten. It told them apart no better than one constant does. Hydrogenated silicon came out at a third of the measured value, and a bulk diamond-like carbon at under a tenth. Three carbon films read 0.8 to 1.5 at room temperature, and 0.4 to 0.9 at 100 K.", "cautions": ["Some of these results are doubtful; see the notes after them."], "at_300_k_w_per_m_k": 0.888, "along_x_y_and_z_at_300_k_w_per_m_k": [0.994, 1.17, 0.502], "by_temperature_w_per_m_k": {"100 K": 0.392, "150 K": 0.586, "200 K": 0.723, "250 K": 0.82, "300 K": 0.888, "400 K": 0.974, "500 K": 1.02, "600 K": 1.05}, "notes_on_the_results": {"cautions": ["In this cell, halving or doubling the Gaussian changes the value at 100 K by 14%."]}}, "notes_on_the_results": {"remarks": ["The cells that count have small voids, as 2% of their volume lies over 2.5 Å from any atom."]}, "run_times": ["r²SCAN+rVV10 relaxation, perturbation theory and Allen–Feldman sums in our DFT code (100 atoms): 490 s on 16 vCPUs (AMD EPYC)."]}